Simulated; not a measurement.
{"series": "Ti on Ga's site in GaAs, at each charge, as a scatterer of heat", "what_changes": "the charge", "about": "These values are gathered from the members' own records, and the series may have further members that aren't given here. A pair of members is compared in the methods that have both. The methods disagree on it if two put it in opposite orders, each by more than any stated margin, and it's otherwise too close to tell if one is within that margin. Signs are counted likewise. A percentage is null where the mean size is within the margin. Agreement between methods doesn't show that they're right.", "quantities": [{"quantity": "the thermal resistivity that 1e20 defects per cm³ add at 300 K, in m K/kW", "methods_and_checks": ["Each value is from VASP's force constants in that method, our T-matrix for one defect, and phono3py's Boltzmann equation, with our own sum over the three lowest branches. HSE06 and PBEsol take part of their force constants from r²SCAN, so the three aren't independent. Scattering by free carriers is left out, and for dopants that give them the measured added resistivity is typically four times r²SCAN's. For other impurities r²SCAN's is typically off by a factor of 1.6, either way. Both missed our pass mark of 1.5. Defects nearly always lower the conductivity, so the tally of signs says little here."], "members": [{"member": "a charge of +1", "r²SCAN": 11.8, "HSE06": 11.9, "PBEsol": 16.6}, {"member": "a charge of 0", "r²SCAN": 12.5}, {"member": "a charge of −1", "note": "It's rough in PBEsol, for a reason that its own record gives.", "r²SCAN": 10.1, "HSE06": 10.2, "PBEsol": 15.8}], "agreement": {"all methods": {"on_each_member's_sign": {"agree": 2, "disagree": 0}, "on_each_pair's_order": {"agree": 1, "disagree": 0}}, "HSE06 against r²SCAN": {"on_each_member's_sign": {"agree": 2, "disagree": 0}, "on_each_pair's_order": {"agree": 1, "disagree": 0}, "mean_difference": 0.1, "mean_absolute_difference_as_percent_of_the_mean_size": 0.9, "mean_absolute_difference_in_changes_between_members_as_percent_of_their_mean_size": 0.0}, "PBEsol against r²SCAN": {"on_each_member's_sign": {"agree": 2, "disagree": 0}, "on_each_pair's_order": {"agree": 1, "disagree": 0}, "mean_difference": 5.25, "mean_absolute_difference_as_percent_of_the_mean_size": 47.9, "mean_absolute_difference_in_changes_between_members_as_percent_of_their_mean_size": 52.9}}}, {"quantity": "the fall in the conductivity, as a mean over directions, at 300 K with 1e20 defects per cm³, in per cent", "methods_and_checks": ["Each value is from VASP's force constants in that method, our T-matrix for one defect, and phono3py's Boltzmann equation, with our own sum over the three lowest branches. HSE06 and PBEsol take part of their force constants from r²SCAN, so the three aren't independent. Scattering by free carriers is left out, and for dopants that give them the measured added resistivity is typically four times r²SCAN's. For other impurities r²SCAN's is typically off by a factor of 1.6, either way. Both missed our pass mark of 1.5. Defects nearly always lower the conductivity, so the tally of signs says little here."], "members": [{"member": "a charge of +1", "r²SCAN": 33.7, "HSE06": 35.8, "PBEsol": 37.9}, {"member": "a charge of 0", "r²SCAN": 35.0}, {"member": "a charge of −1", "note": "It's rough in PBEsol, for a reason that its own record gives.", "r²SCAN": 30.3, "HSE06": 32.3, "PBEsol": 36.8}], "agreement": {"margin": 1.0, "all methods": {"on_each_member's_sign": {"agree": 2, "disagree": 0}, "on_each_pair's_order": {"agree": 1, "disagree": 0}}, "HSE06 against r²SCAN": {"on_each_member's_sign": {"agree": 2, "disagree": 0}, "on_each_pair's_order": {"agree": 1, "disagree": 0}, "mean_difference": 2.05, "mean_absolute_difference_as_percent_of_the_mean_size": 6.4, "mean_absolute_difference_in_changes_between_members_as_percent_of_their_mean_size": 2.9}, "PBEsol against r²SCAN": {"on_each_member's_sign": {"agree": 2, "disagree": 0}, "on_each_pair's_order": {"agree": 1, "disagree": 0}, "mean_difference": 5.35, "mean_absolute_difference_as_percent_of_the_mean_size": 16.7, "mean_absolute_difference_in_changes_between_members_as_percent_of_their_mean_size": 67.6}}}, {"quantity": "the guest's mean stiffness against being moved alone, as a change in per cent from that of the atom that it replaces", "methods_and_checks": ["Each value is from VASP's force constants in that method, our T-matrix for one defect, and phono3py's Boltzmann equation, with our own sum over the three lowest branches. HSE06 and PBEsol take part of their force constants from r²SCAN, so the three aren't independent. Scattering by free carriers is left out, and for dopants that give them the measured added resistivity is typically four times r²SCAN's. For other impurities r²SCAN's is typically off by a factor of 1.6, either way. Both missed our pass mark of 1.5."], "members": [{"member": "a charge of +1", "r²SCAN": 28.0, "HSE06": 23.0, "PBEsol": 27.0}, {"member": "a charge of 0", "r²SCAN": 16.0}, {"member": "a charge of −1", "note": "It's rough in PBEsol, for a reason that its own record gives.", "r²SCAN": 14.0, "HSE06": 7.0, "PBEsol": 16.0}], "agreement": {"margin": 2.0, "all methods": {"on_each_member's_sign": {"agree": 2, "disagree": 0}, "on_each_pair's_order": {"agree": 1, "disagree": 0}}, "HSE06 against r²SCAN": {"on_each_member's_sign": {"agree": 2, "disagree": 0}, "on_each_pair's_order": {"agree": 1, "disagree": 0}, "mean_difference": -6.0, "mean_absolute_difference_as_percent_of_the_mean_size": 28.6, "mean_absolute_difference_in_changes_between_members_as_percent_of_their_mean_size": 14.3}, "PBEsol against r²SCAN": {"on_each_member's_sign": {"agree": 2, "disagree": 0}, "on_each_pair's_order": {"agree": 1, "disagree": 0}, "mean_difference": 0.5, "mean_absolute_difference_as_percent_of_the_mean_size": 7.1, "mean_absolute_difference_in_changes_between_members_as_percent_of_their_mean_size": 21.4}}}]}